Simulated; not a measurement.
{"formula": "CsSbPo2", "space_group": "P2_1/c", "property": "relaxed structure and formation energy", "method": {"name": "r²SCAN+rVV10", "program": "our DFT code", "known_error": "On compounds with a large volume per atom in our tests, it missed measured formation enthalpies by 0.06 eV per atom and volumes by 1.7% on average."}, "notes": ["A learned potential took the relaxation's first steps, and DFT finished it. No distortion of lower symmetry was looked for, except any that an order of spins or orbitals brings, so the crystal may be unstable against one.", "The values with spin–orbit coupling rest on a further run, with no atom moved. All the others leave it out. In our tests on six compounds, our DFT code and VASP differed by 0.01 eV per atom on average in the coupling's effect on the formation energy.", "The hull is built from a list of measured and predicted phases of these elements, in the same method. Most of those were relaxed by a learned potential and then loosely by DFT, which in a few left the potential's cell as it was.", "Without spin–orbit coupling, which lowers free atoms of Tl, Pb, Bi and Po, the cohesive energy is too high.", "The density takes Po's mass number as 209.", "A label such as Po1 counts that element's sites, in the structure's order.", "Rough estimates, from structures that learned potentials relaxed, put some other structures of this formula higher, and DFT didn't calculate them.", "Nearly all the compounds of Po from which the hull is built are copies of like elements' compounds, so a missing competing phase is likelier than usual.", "Polonium has no stable isotope, so this crystal is radioactive.", "Its band edges weren't searched for again with spin–orbit coupling, so its gap with that may be too wide. Its two gaps alone don't show whether spin–orbit coupling has inverted the bands.", "Without spin–orbit coupling, the gap in r²SCAN+rVV10 of a compound of Pb, Bi or Po can be far wider than the real one, as it is in PbTe and Bi₂Te₃.", "With spin–orbit coupling a gap in r²SCAN+rVV10 is usually too narrow, unless the bands are inverted, so it needn't be nearer the real one than the gap without."], "caution": "Some of these results are doubtful; see the notes after them.", "structure": {"cell": {"a": 7.769, "b": 11.117, "c": 8.245, "beta": 103.47}, "sites": [["Cs", "4e", 0.1905, 0.0479, 0.2784], ["Sb", "4e", 0.4099, 0.6716, 0.3715], ["Po", "4e", 0.1449, 0.7564, 0.5354], ["Po", "4e", 0.3229, 0.0782, 0.7883]], "relaxed_in": "r²SCAN+rVV10", "before_relaxation": {"source": "a guess, made by putting other elements into another crystal's structure, with its cell estimated from like compounds, by learned potentials and a fit to DFT's volumes", "space_group": "P2_1/c", "cell": {"a": 8.094, "b": 11.241, "c": 8.111, "beta": 101.65}, "sites": [["Cs", "4e", 0.194, 0.0517, 0.282], ["Sb", "4e", 0.4002, 0.6712, 0.3571], ["Po", "4e", 0.1471, 0.7487, 0.5365], ["Po", "4e", 0.3226, 0.075, 0.7906]]}}, "values": {"formation_energy_eV_per_atom": -0.502, "energy_above_hull_meV_per_atom": 20, "cohesive_energy_eV_per_atom": 2.62, "band_gap_eV": 0.5, "gap_is_direct": false, "least_direct_gap_eV": 0.61, "density_g_per_cm3": 6.45, "volume_Å3_per_atom": 43.28, "magnetic_order": "none", "formation_energy_with_spin_orbit_eV_per_atom": -0.458, "band_gap_with_spin_orbit_eV": 0.31, "least_direct_gap_with_spin_orbit_eV": 0.35, "dimensions_of_bonding": 3, "is_polar": false, "nearest_neighbours_Å": {"Sb–Po": 2.87, "Cs–Sb": 3.85}, "neighbours": {"Cs": "1 Sb at 3.85 Å and 9 Po at 3.91 to 4.41 Å [1 more Sb at 4.51 Å]", "Sb": "4 Po at 2.87 to 3.25 Å and 1 Cs at 3.85 Å [1 more Cs at 4.51 Å]", "Po1": "2 Sb at 2.87 and 3.15 Å (96° apart) and 4 Cs at 3.91 to 3.97 Å", "Po2": "2 Sb at 2.90 and 3.25 Å (92° apart), 5 Cs at 4.10 to 4.41 Å and 6 Po at 4.21 to 4.66 Å [1 more Sb at 3.88 Å]"}, "lowest_mixture_of_other_formulas": [{"formula": "Cs2Po5", "space_group": "Cmcm", "share_of_atoms": 0.438, "formation_energy_eV_per_atom": -0.605, "structure_is_by_analogy": true}, {"formula": "Cs2Po3", "space_group": "Pnma", "share_of_atoms": 0.312, "formation_energy_eV_per_atom": -0.822, "structure_is_by_analogy": true}, {"formula": "Sb", "share_of_atoms": 0.25}], "energy_above_that_mixture_meV_per_atom": 20}, "notes_on_the_results": {"notes": ["With a gap as narrow as this crystal's, r²SCAN+rVV10 can put the wrong valley lowest, as it does in Ge.", "The formation energy is relative to bcc Cs, rhombohedral Sb and simple cubic Po.", "The relaxed crystal is itself among the listed phases, one built by analogy with a form of CsSbSe₂.", "No moments survive from a start with parallel spins.", "The band gap is indirect, from a point near k = (0, 0, 0.37) to the zone-boundary point k = (0.5, 0, 0). The least direct gap lies at the zone-boundary point k = (0.5, 0, 0). Here k is in the reciprocal axes of the conventional cell."]}, "run_times": {"relaxation_and_ground_state": ["The learned potential PET-MAD, first guess at the structure, which DFT may not use (16 atoms): 11 s on 4 vCPUs (Intel Xeon).", "Our DFT code, r²SCAN+rVV10 single point, 2 runs (16 atoms): 87 s (20 k-points) and 4.2 min (12 k-points, spin-polarised) on 4 vCPUs (Intel Xeon).", "Our DFT code, r²SCAN+rVV10 relaxation, 3 runs (16 atoms): from 75 s (60 k-points, 2 steps) to 6.8 min (12 k-points, 29 steps) on 16 vCPUs (Intel Xeon), summing to 11 min.", "Our DFT code, r²SCAN+rVV10 single point with band energies, 2 runs (16 atoms, 45 k-points): 45 s (bands at 31 k-points) and 91 s (bands at 100 k-points) on 16 vCPUs (Intel Xeon).", "Our DFT code, r²SCAN+rVV10+SOC single point with band energies (16 atoms, 20 k-points, bands at 14 k-points): 4.2 min on 16 vCPUs (Intel Xeon).", "Together these used 5.1 vCPU-hours."]}}